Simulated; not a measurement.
{"formula": "Cu2Ga2TeS3", "space_group": "C2", "property": "electric field gradients and quadrupole couplings", "method": {"name": "r²SCAN", "program": "dft", "known_error": "In our tests on 74 crystals, 83 quadrupole couplings of various elements lay typically 10% from the measured ones, and within 25% four times in five, though small ones can be far off."}, "notes": ["The gradients are for atoms at rest. Vzz is the tensor's principal value of largest size. A coupling is the size of eQVzz/h, for the isotope's tabulated quadrupole moment Q (Stone, IAEA, INDC(NDS)-0833, 2021). A site's number counts its element's sites in the structure's order.", "Spin–orbit coupling is left out, which can move the gradients at and beside Te. In our tests it moved some heavy elements' by next to nothing, and Bi's in Bi₂Se₃ by over half.", "The remaining notes are on the crystal's structure and ground state.", "r²SCAN puts Cu's and Ag's filled d levels too high, so such a compound's gap is typically 0.6 to 1.1 eV too narrow, and can close."], "structure": {"cell": {"a": 12.142, "b": 5.482, "c": 5.513, "beta": 116.33}, "sites": [["Cu", "4c", 0.1382, 0, 0.8627], ["Ga", "4c", 0.1302, 0.5418, 0.3959], ["Te", "2a", 0, 0.2591, 0], ["S", "2b", 0, 0.7797, 0.5], ["S", "4c", 0.2499, 0.277, 0.746]], "relaxed_in": "r²SCAN", "starting_structure": "a calculated one from the Open Quantum Materials Database"}, "values": {"sites": {"Cu": {"Vzz_1e21_V_per_m2": 1.9, "asymmetry": 0.23, "Vzz_axis": "towards a neighbouring Te", "isotope": "63Cu", "quadrupole_coupling_size_MHz": 10.1, "highest_NQR_line_MHz": 5.1}, "Ga": {"Vzz_1e21_V_per_m2": 0.78, "asymmetry": 0.19, "isotope": "69Ga", "quadrupole_coupling_size_MHz": 3.24, "highest_NQR_line_MHz": 1.63}, "Te": {"Vzz_1e21_V_per_m2": -29.4, "asymmetry": 0.69}, "S1": {"Vzz_1e21_V_per_m2": 7.68, "asymmetry": 0.72, "isotope": "33S", "quadrupole_coupling_size_MHz": 12.9, "highest_NQR_line_MHz": 6.98}, "S2": {"Vzz_1e21_V_per_m2": -7.9, "asymmetry": 0.65, "isotope": "33S", "quadrupole_coupling_size_MHz": 13.3, "highest_NQR_line_MHz": 7.08}}}, "ground_state": {"method": "r²SCAN", "program": "dft", "energy_above_hull_meV_per_atom": 42, "magnetic_order": "none"}, "notes_on_the_results": {"notes": ["By Löwdin's projections, Cu's d orbitals hold 9.82 electrons, and dxy + dx²−y² − (dxz + dyz)/2 − dz² is −0.01, with z along the axis of Vzz. These counts move charge from anions to cations, so they compare only between sites with like neighbours, and to about 0.03 electron. A positive imbalance makes Vzz more positive, but uneven p orbitals, which aren't counted, often outweigh it."]}, "run_times": {"this_property": ["r²SCAN single point with electric field gradients (8 atoms, 245 k-points): 23 s on 4 vCPUs (Intel Xeon).", "r²SCAN single point (8 atoms, 245 k-points): 15 s on 4 vCPUs (AMD EPYC).", "Together these used 2.5 vCPU-minutes."]}}